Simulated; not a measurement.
{"formula": "K2TlLaBr6", "space_group": "R3", "property": "relaxed structure and formation energy", "method": {"name": "r²SCAN+rVV10", "program": "our DFT code"}, "notes": ["A learned potential took the relaxation's first steps, and DFT finished it. No distortion of lower symmetry was looked for, except any that an order of spins or orbitals brings, so the crystal may be unstable against one.", "The values with spin–orbit coupling rest on a further run, with no atom moved. All the others leave it out. In our tests on six compounds, our DFT code and VASP differed by 0.01 eV per atom on average in the coupling's effect on the formation energy.", "The hull is built from a list of measured and predicted phases of these elements, in the same method. Most of those were relaxed by a learned potential and then loosely by DFT, which in a few left the potential's cell as it was.", "Without spin–orbit coupling, which lowers free atoms of Tl, Pb, Bi and Po, the cohesive energy is too high.", "A label such as K1 counts that element's sites, in the structure's order.", "Our list of phases has no other structure of this formula, so none was compared.", "Without spin–orbit coupling, the gap in r²SCAN+rVV10 of a halide of Tl or Pb is typically about 10% too narrow.", "With spin–orbit coupling a gap in r²SCAN+rVV10 is usually too narrow, so it needn't be nearer the real one than the gap without."], "structure": {"cell": {"a": 8.135, "c": 20.445}, "sites": [["K", "3a", 0, 0, 0], ["K", "3a", 0, 0, 0.4861], ["Tl", "3a", 0, 0, 0.2085], ["La", "3a", 0, 0, 0.6971], ["Br", "9b", 0.0028, 0.381, 0.4371], ["Br", "9b", 0.0532, 0.6682, 0.2722]], "relaxed_in": "r²SCAN+rVV10", "before_relaxation": {"source": "a calculated one from the Alexandria database", "space_group": "R3", "cell": {"a": 8.21, "c": 21.515}, "sites": [["K", "3a", 0, 0, 0], ["K", "3a", 0, 0, 0.4908], ["Tl", "3a", 0, 0, 0.2048], ["La", "3a", 0, 0, 0.6959], ["Br", "9b", 0.0079, 0.3824, 0.4339], ["Br", "9b", 0.0586, 0.6786, 0.2754]]}}, "values": {"formation_energy_eV_per_atom": -1.856, "energy_above_hull_meV_per_atom": 76, "cohesive_energy_eV_per_atom": 3.59, "band_gap_eV": 3.9, "gap_is_direct": true, "least_direct_gap_eV": 3.9, "density_g_per_cm3": 3.83, "volume_Å3_per_atom": 39.06, "magnetic_order": "none", "formation_energy_with_spin_orbit_eV_per_atom": -1.837, "band_gap_with_spin_orbit_eV": 3.77, "least_direct_gap_with_spin_orbit_eV": 3.79, "dimensions_of_bonding": 3, "is_polar": true, "nearest_neighbours_Å": {"La–Br": 2.94, "K–Br": 3.21, "Tl–Br": 3.21}, "neighbours": {"K1": "6 Br (3 at 3.21 and 3 at 3.33 Å) [KBr₆ octahedron, angles 76 to 106°]", "K2": "6 Br (3 at 3.25 and 3 at 3.34 Å) [KBr₆ octahedron, angles 73 to 111°]", "Tl": "6 Br (3 at 3.21 and 3 at 3.34 Å) [TlBr₆ octahedron, angles 83 to 105°]", "La": "6 Br (3 at 2.94 and 3 at 2.95 Å) [LaBr₆ octahedron, angles 84 to 96°]", "Br1": "1 La at 2.94 Å, 2 K at 3.25 and 3.33 Å and 1 Tl at 3.34 Å", "Br2": "1 La at 2.95 Å, 2 K at 3.21 and 3.34 Å and 1 Tl at 3.21 Å"}, "lowest_mixture_of_other_formulas": [{"formula": "K2LaBr5", "space_group": "Pnma", "share_of_atoms": 0.8, "formation_energy_eV_per_atom": -2.177, "structure_is_from": "the Materials Project"}, {"formula": "TlBr", "space_group": "Pm-3m", "share_of_atoms": 0.2, "formation_energy_eV_per_atom": -0.954, "structure_is_from": "the Materials Project"}], "energy_above_that_mixture_meV_per_atom": 76}, "notes_on_the_results": {"notes": ["Through its 6 Br, Tl shares corners with 6 La. Through its 6 Br, La shares corners with 6 Tl. That count leaves out K.", "The formation energy is relative to bcc K, hcp Tl, double hcp La and solid Br₂.", "No moments survive from a start with parallel spins.", "The band gap is direct, at the zone-boundary point k = (0, 0, 1.5). The conduction bands are as low at the zone-boundary point k = (0.5, 0, 0.5), to within 0.01 eV. Here k is in the reciprocal axes of the conventional cell."], "on_the_method": {"known_error": "On compounds with a large volume per atom in our tests, it missed measured formation enthalpies by 0.06 eV per atom and volumes by 1.7% on average. Its competing phases and elements may have used any of our builds. Put on one zero, their energies agreed within 0.13 meV per atom in nine of ten, but about one magnetic run in fifty ended in another state."}}, "run_times": {"relaxation_and_ground_state": ["The learned potential PET-MAD, first guess at the structure, which DFT may not use (10 atoms): 16 s on 4 vCPUs (AMD EPYC).", "Our DFT code, r²SCAN+rVV10 single point, 2 runs (10 atoms): 11 s (16 k-points) and 14 s (3×3×3 k-mesh, spin-polarised) on 4 vCPUs (Intel Xeon).", "Our DFT code, r²SCAN+rVV10 relaxation (10 atoms, 3×3×3 k-mesh, 7 steps): 22 s on 4 vCPUs (Intel Xeon).", "Our DFT code, r²SCAN+rVV10 relaxation (10 atoms, 5×5×5 k-mesh, 2 steps): 11 s on 16 vCPUs (Intel Xeon).", "Our DFT code, r²SCAN+rVV10 single point with band energies, 2 runs (10 atoms, 3×3×3 k-mesh): 5 s (bands at 43 k-points) and 8 s (bands at 33 k-points) on 16 vCPUs.", "Our DFT code, r²SCAN+rVV10+SOC single point with band energies, 2 runs (10 atoms, 16 k-points): 7 s (bands at 10 k-points) and 8 s (with a search for the band edges over many further k-points) on 16 vCPUs.", "Together these used 15 vCPU-minutes."]}}